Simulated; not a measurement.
{"formula": "Hf6AlSn2", "space_group": "P-62m", "property": "electric field gradients and quadrupole couplings", "method": {"name": "r²SCAN", "program": "dft", "known_error": "In our tests on 74 crystals, 83 quadrupole couplings of various elements lay typically 10% from the measured ones, and within 25% four times in five, though small ones can be far off."}, "notes": ["The gradients are for atoms at rest. Vzz is the tensor's principal value of largest size. A coupling is the size of eQVzz/h, for the isotope's tabulated quadrupole moment Q (Stone, IAEA, INDC(NDS)-0833, 2021). A site's number counts its element's sites in the structure's order.", "Spin–orbit coupling is left out, which can move the gradients at and beside Hf and Sn. In our tests it moved some heavy elements' by next to nothing, and Bi's in Bi₂Se₃ by over half."], "caution": "Some of these results are doubtful; see the notes after them.", "structure": {"cell": {"a": 7.629, "c": 3.843}, "sites": [["Hf", "3f", 0.3952, 0, 0], ["Hf", "3g", 0.7533, 0, 0.5], ["Al", "1a", 0, 0, 0], ["Sn", "2d", "1/3", "2/3", 0.5]], "relaxed_in": "r²SCAN", "starting_structure": "a calculated one from the Alexandria database"}, "values": {"sites": {"Hf1": {"Vzz_1e21_V_per_m2": 12.8, "asymmetry": 0.96, "isotope": "177Hf", "quadrupole_coupling_size_MHz": 1039, "highest_NQR_line_MHz": 201}, "Hf2": {"Vzz_1e21_V_per_m2": -6.27, "asymmetry": 0.9, "isotope": "177Hf", "quadrupole_coupling_size_MHz": 511, "highest_NQR_line_MHz": 100.0}, "Al": {"Vzz_1e21_V_per_m2": -1.76, "asymmetry": 0.0, "Vzz_axis": "along c", "isotope": "27Al", "quadrupole_coupling_size_MHz": 6.25, "highest_NQR_line_MHz": 1.87}, "Sn": {"Vzz_1e21_V_per_m2": 9.87, "asymmetry": 0.0}}}, "ground_state": {"method": "r²SCAN", "program": "dft", "energy_above_hull_meV_per_atom": 17, "magnetic_order": "none"}, "notes_on_the_results": {"notes": ["By Löwdin's projections, Al's p orbital along the axis of Vzz holds 0.86 electrons, and the two across it 0.91 each on average. These counts move charge from anions to cations, so they compare only between sites with like neighbours, and to about 0.03 electron. In our tests an imbalance of under 0.2 electron followed the gradient poorly.", "At Hf1, Hf2 and Sn, a coarser mesh of k-points may change the gradient by up to a quarter, or by 0.04 × 10²¹ V/m² where it is small.", "Where the asymmetry is near 1, Vzz's sign and axis say little."]}, "run_times": {"this_property": ["r²SCAN single point with electric field gradients (9 atoms, 2,541 k-points): 32 s on 16 vCPUs (AMD EPYC).", "r²SCAN single point with electric field gradients (9 atoms, 1,377 k-points): 69 s on 4 vCPUs (AMD EPYC).", "r²SCAN single point (9 atoms, 637 k-points): 55 s on 4 vCPUs (AMD EPYC).", "Together these used 17 vCPU-minutes."]}}